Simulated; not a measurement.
{"step": "CH3CO* → CH3C* + O*", "face": "CsCl-type RuSi(110)", "about": "Part of a network of reactions for the thermal atomic layer deposition of RuSi on itself. The slab was cut from the crystal at rev-vdW-DF2's lattice (a = 2.931 Å), and is 6.3 Å thick, with its lowest 50% of atoms held and Ru and Si outermost. In rev-vdW-DF2 it had the lowest surface energy of 8 endings of 5 low-index faces that aren't polar, each in its smallest cell, at chemical potentials midway between those of the film's equilibria with its two neighbouring solids. In rev-vdW-DF2's tests of this slab with Cl, CO and an adatom, a finer k-mesh than the energies' moved an energy of adsorption by up to 0.03 eV (1.5%), a wider cell (where the site was the same) by 0.02 eV (1.1%), and more held layers by 0.04 eV (2.2%), where the percentages are of those energies' mean size. The film is taken to be this form of the crystal, though it may grow in another, or be amorphous.", "method": "Plane-wave PAW DFT in our DFT code. rev-vdW-DF2 made the structures and vibrations, from starts that learned potentials proposed, and r²SCAN+rVV10, optB88-vdW and RPBE are single points on those structures. optB88-vdW is close kin to rev-vdW-DF2, so their agreement shows little, and RPBE has no dispersion, so it binds large fragments too weakly. A star marks what is adsorbed. Each fragment is alone in its cell on a clean face, where a film that grows is crowded and rough. Energies are electronic, with no zero-point energy unless they say so. The slab is Ru32Si32, with its lowest 32 atoms held, in a cell of 0.97 nm² by 22.5 Å, with a dipole correction. Its k-mesh is 2×2 shifted for structures and 3×3 for energies, which are extrapolated from a Gaussian smearing of 0.2 eV. Each energy had a search for lower electronic states. rev-vdW-DF2's also tested for a magnet, and the other methods have spin only where it found one. Wavenumbers are with the slab held still, so by the reduced mass the stretch of a bond to one of its atoms is too low, by up to about half where that atom is much the lighter. Reactants and products are each at their lowest found, and apart, from runs that aren't among those timed here. Atoms count as bonded within 1.22 times the sum of their covalent radii plus 0.1 Å, and hollows of different stacking aren't told apart.", "search": "The learned potential PET-MAD began 18 scans and 40 guesses with the bonds half made, and refined the lowest, which it also tried at 24 other places. Another learned potential climbed from 32 copies of the lowest tops. DFT tried 2 of the lowest paths, and a lower one may exist. Moves between sites and conformers are taken to be faster than the step. One calculator jumped between all these structures, which is the likely cause of any warning on its trajectory's energy.", "known_errors": ["Against 15 barriers of small molecules on Ru, Rh, Ir and NiAl, derived from measurements (three are those of functionals that match molecular beams, one of them RPBE), the mean absolute error was 0.41 eV (46% of the mean size) in rev-vdW-DF2, 0.50 (55%) in r²SCAN+rVV10, 0.35 (39%) in optB88-vdW and 0.16 (18%) in RPBE. On average rev-vdW-DF2 put the 7 from the gas 0.56 eV (77%) too low, the 5 splittings on the surface 0.29 eV (31%) too low and the 3 recombinations 0.28 eV (22%) too high. In rev-vdW-DF2, 29 differences between them of over 0.2 eV (0.87 on average) were 58% off, and 86% had the right sign. So rev-vdW-DF2 missed our pass mark (0.2 eV and 25%, with differences under 50% off and 85% right in sign). RPBE met it. Trends between faces are barely tested. No measured case had a halogen, a precursor or a large ligand, or was on Mo or a silicide.", "A random 162 steps were searched again on PET-MAD alone, about three times as hard and from another seed. In rev-vdW-DF2 its top was over 0.1 eV lower (about 14% of a typical barrier) in 24, and that much higher in 11. Only 10 of the lower ones were converged saddles that lead to the products, and those were at most 0.5 eV lower.", "As a test of the program alone, VASP made r²SCAN+rVV10 single points on the same structures for 1099 steps of smaller fragments without spin. Its barriers differed from our DFT code's by a mean 0.004 eV (0.6% of their mean size), and by at most 0.03."], "outcome": "The top is a saddle that was converged on DFT's forces, with a negative curvature along its mode. DFT relaxations from its two sides gave the structures before and after it. Those could stop at 0.05 eV/Å, so either may be a shelf and no true minimum.", "top_above_the_reactants_eV": {"rev-vdW-DF2": 1.13, "r²SCAN+rVV10": 1.1, "optB88-vdW": 1.12, "RPBE": 1.51, "range": "0.41 eV, 34% of their mean size (0.03 eV without RPBE)"}, "reaction_energy_eV": {"rev-vdW-DF2": -0.2, "r²SCAN+rVV10": -0.33, "optB88-vdW": -0.23, "RPBE": 0.19, "range": "0.52 eV, 219% of their mean size (0.13 eV without RPBE)", "signs": "differ, but only by RPBE's"}, "rates": {"about": "By transition-state theory, at kT/h over the highest in free energy of the top and the two sides, with no tunnelling, diffusion or count of equivalent paths. Where two fragments meet, a constant is per site, and is to be multiplied by both coverages. The adsorbate's atoms vibrate harmonically on a rigid slab, with imaginary modes and those under 50 cm⁻¹ raised to that, which understates the entropy of what is loosely bound.", "°C": [200, 300, 400], "forward": {"rev-vdW-DF2_zero_point_change_to_the_top_eV": -0.06, "rev-vdW-DF2_prefactor_over_the_top_at_300_°C_per_s": "7.0e+11", "log10_rate_constant_per_s": {"rev-vdW-DF2": [0.5, 2.5, 3.9], "r²SCAN+rVV10": [0.8, 2.7, 4.1], "optB88-vdW": [0.6, 2.5, 3.9], "RPBE": [-3.6, -0.9, 1.0], "range": [4.4, 3.6, 3.1], "range_without_RPBE": [0.3, 0.2, 0.2]}}, "backward": {"rev-vdW-DF2_zero_point_change_to_the_top_eV": -0.03, "rev-vdW-DF2_prefactor_over_the_top_at_300_°C_per_s": "5.0e+12", "log10_rate_constant_per_s": {"rev-vdW-DF2": [-1.2, 1.3, 3.0], "r²SCAN+rVV10": [-2.2, 0.4, 2.2], "optB88-vdW": [-1.4, 1.1, 2.8], "RPBE": [-1.1, 1.3, 3.0], "range": [1.1, 0.9, 0.8], "range_without_RPBE": [1.0, 0.9, 0.8]}}}, "in_rev-vdW-DF2": {"apart": {"CH3CO*": "C to 1 Ru; O to 1 Ru", "CH3C*": "C to 2 Ru and 1 Si", "O*": "O to 2 Ru and 1 Si"}, "along_the_path": {"before": {"eV_against_the_top_on_the_structures_mesh": -0.49, "parting_C5–O6_Å": 1.37, "bonded": "C to 1 Ru and 1 Si; O to 1 Ru and 1 Si"}, "top": {"eV_against_the_top_on_the_structures_mesh": 0.0, "parting_C5–O6_Å": 1.81, "bonded": "C to 2 Ru and 1 Si; O to 1 Ru and 1 Si"}, "after": {"eV_against_the_top_on_the_structures_mesh": -1.49, "parting_C5–O6_Å": 2.91, "bonded": "C to 2 Ru and 1 Si; O to 2 Ru and 1 Si"}}, "at_the_top": {"bonds_to_the_slab_Å": {"C5–Si(s)": [1.84], "C5–Ru(s)": [2.06, 2.34], "O6–Si(s)": [1.73], "O6–Ru(s)": [2.16]}, "own_bonds_Å": {"C1–H2": 1.13, "C1–H3": 1.1, "C1–H4": 1.1, "C1–C5": 1.49}, "bader_charge_e": -1.77, "bader_charges_e": {"C1": 0.02, "H2": 0.01, "H3": 0.06, "H4": 0.04, "C5": -0.76, "O6": -1.14}, "work_function_eV": {"clean": 5.14, "with_it": 4.75}, "d_band_centre_of_the_bonded_atoms_when_clean_eV": -1.33, "largest_move_of_a_slab_atom_Å": 0.32, "wavenumbers_cm-1": "491i 121 177 262 266 353 398 548 612 947 1002 1126 1337 1355 1401 2657 2943 3008", "structure_Å": "C1 0.00 0.00 2.37; H2 0.00 -1.11 2.18; H3 0.90 0.21 2.96; H4 -0.91 0.22 2.95; C5 0.03 0.73 1.07; O6 0.81 2.33 1.44; Si(s) -1.32 1.30 -0.06; Ru(s) 1.69 1.09 -0.09; Ru(s) -0.07 -1.30 -0.08; Si(s) 0.54 3.51 0.20"}}, "run_times": ["a search for a fragment's poses with the learned potential PET-MAD (70 atoms): 447 s on 16 vCPUs (AMD EPYC).", "a search for a step's saddles with the learned potential PET-MAD (70 atoms): 239 s on 16 vCPUs (AMD EPYC).", "rev-vdW-DF2 search for a saddle and its ends in our DFT code, with the learned potential PET-MAD choosing the steps (70 atoms): 473 s on 16 vCPUs (Intel Xeon).", "rev-vdW-DF2 relaxation of a slab in our DFT code (64 atoms): 22 s on 16 vCPUs (AMD EPYC).", "rev-vdW-DF2 single point on a slab in our DFT code, with a search for lower electronic states, 3 runs (64 to 70 atoms): 13 to 479 s each on 16 vCPUs (AMD EPYC, Intel Xeon).", "r²SCAN+rVV10 single point on a slab in our DFT code, with a search for lower electronic states, 2 runs (64 to 70 atoms): 57 to 143 s each on 16 vCPUs (AMD EPYC, Intel Xeon).", "optB88-vdW single point on a slab in our DFT code, with a search for lower electronic states, 2 runs (64 to 70 atoms): 25 to 56 s each on 16 vCPUs (AMD EPYC).", "RPBE single point on a slab in our DFT code, with a search for lower electronic states, 2 runs (64 to 70 atoms): 15 to 21 s each on 16 vCPUs (AMD EPYC).", "searches for saddles and their ends with a learned potential, and not DFT (70 atoms): 7 s on one shared H100.", "rev-vdW-DF2 force constants of an adsorbate by finite differences in our DFT code (70 atoms): 298 s on 16 vCPUs (AMD EPYC)."]}